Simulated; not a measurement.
{"step": "CCHCHCCHC* → CCHCHC* + CHC*", "covered_by": "I*, 3 in the cell, or 3.0 a nm²", "face": "Rh(111)", "about": "Part of a network of reactions for the thermal atomic layer deposition of Rh on itself. The slab was cut from the crystal at rev-vdW-DF2's lattice (a = 3.811 Å), and is 6.6 Å thick, with its lowest 50% of atoms held. In rev-vdW-DF2's tests of this slab with Cl, CO and an adatom, a finer k-mesh than the energies' moved an energy of adsorption by up to 0.01 eV (0.6%), a wider cell (where the site was the same) by 0.04 eV (2.1%), and more held layers by 0.06 eV (3.0%), where the percentages are of those energies' mean size. The clean slab has no moment in rev-vdW-DF2, but r²SCAN+rVV10 has a magnetic state that is 3 meV an atom lower, which isn't used.", "method": "Plane-wave PAW DFT in our DFT code. rev-vdW-DF2 made the structures and vibrations, from starts that learned potentials proposed, and r²SCAN+rVV10, optB88-vdW and RPBE are single points on those structures. optB88-vdW is close kin to rev-vdW-DF2, so their agreement shows little. RPBE has no dispersion, so it binds large fragments too weakly, to the slab and to each other. A star marks what is adsorbed. Energies are electronic, with no zero-point energy unless they say so. PET-MAD ran with D3 dispersion. The slab is Rh64, with its lowest 32 atoms held, in a cell of 1.01 nm² by 25 Å, with a dipole correction. Its k-mesh is 2×2 shifted for structures and 3×3 shifted for energies, which are extrapolated from a Gaussian smearing of 0.2 eV. Each energy had a search for lower electronic states. rev-vdW-DF2's also tested for a magnet, and the other methods have spin only where it found one. In a bond or a structure the slab's atoms are marked (s) and the layer's (l), and z is from the slab's highest atom under the layer alone. Atoms count as bonded within 1.22 times the sum of their covalent radii plus 0.1 Å, and hollows of different stacking aren't told apart. Wavenumbers are with the slab held still, so by the reduced mass the stretch of a bond to one of its atoms is too low, by up to about half where that atom is much the lighter. The layer is held still too, so the stretch of a heavy atom's bond to one of its light atoms can be several times too low. The layer's copies are spectators, and whatever the equation names is added to them. Every structure has that same count, which stay whole on the slab but are arranged anew, and its energy is taken against the layer alone, as its own search arranged it, which needn't be the lowest way. What is added can squeeze the spectators into the rest of a small cell, which can cost more than on a wide face at this coverage. Only a metal atom that is added, bare or in a complex, may bond to spectators, and not if one of its ligands is their like. Any other bond to one counts as another species, and so as another step. Whether such a layer would form, or last at a process's temperature, isn't tested here. Each reactant and product is at its lowest found, in a cell of its own with the whole layer.", "the_layer_alone_in_rev-vdW-DF2": {"copies_by_their_bonds": {"I to 3 Rh": 3}}, "search": "The learned potential PET-MAD began 18 scans and 40 guesses with the bonds half made, tried tops in 64 further arrangements of the spectators, and refined the lowest. DFT tried 3 of its lowest paths, and a lower one may exist. Moves between sites, of the spectators too, are taken to be faster than the step.", "known_errors": ["Against 15 barriers of small molecules on Ru, Rh, Ir and NiAl, derived from measurements (three are those of functionals that match molecular beams, one of them RPBE), the mean absolute error was 0.41 eV (46% of the mean size) in rev-vdW-DF2, 0.50 (55%) in r²SCAN+rVV10, 0.35 (39%) in optB88-vdW and 0.16 (18%) in RPBE. On average rev-vdW-DF2 put the 7 from the gas 0.56 eV (77%) too low, the 5 splittings on the surface 0.29 eV (31%) too low and the 3 recombinations 0.28 eV (22%) too high. In rev-vdW-DF2, 29 differences between them of over 0.2 eV (0.87 on average) were 58% off, and 86% had the right sign. So rev-vdW-DF2 missed our pass mark (0.2 eV and 25%, with differences under 50% off and 85% right in sign). RPBE met it. Trends between faces are barely tested. No measured case had a halogen, a precursor or a large ligand, or was on Mo or a silicide.", "That check is of clean faces. Among spectators only two values were checked, water's binding among O on Ru and CO's barrier to burning among O on Rh (with 0.44 of a layer, against the measured 0.5), and the mean absolute error was 0.18 eV (20% of the mean size) in rev-vdW-DF2, 0.33 (37%) in r²SCAN+rVV10, 0.18 (21%) in optB88-vdW and 0.27 (30%) in RPBE. These are too few for a pass.", "A lower arrangement may exist. A fragment that is no step's reactant has seldom had such a start.", "Of 161 random states and tops on covered faces, a search twice as long from another seed found one lower by over 0.1 eV for 29 (18%), by 1.12 eV at most, and only a higher one for 25. It found one for 1 of the 2 that had none.", "In 14 random cases with no spin in the narrower cells, VASP's r²SCAN+rVV10 gave the saddles' heights over their two ends within 0.008 eV of this program's on average (1.0% of their mean size), and 0.04 eV at worst."], "outcome": "The top is a saddle that was converged on DFT's forces, with a negative curvature along its mode. DFT relaxations from its two sides gave the structures before and after it. Those could stop at 0.05 eV/Å, so either may be a shelf and no true minimum.", "top_above_the_reactants_eV": {"covered": {"rev-vdW-DF2": 1.55, "r²SCAN+rVV10": 1.53, "optB88-vdW": 1.68, "RPBE": 1.81, "range": "0.28 eV, 17% of their mean size (0.15 eV without RPBE)"}, "clean": {"rev-vdW-DF2": 1.46, "r²SCAN+rVV10": 1.47, "optB88-vdW": 1.51, "RPBE": 1.5}}, "top_above_the_products_eV": {"covered": {"rev-vdW-DF2": 1.46, "r²SCAN+rVV10": 1.62, "optB88-vdW": 1.41, "RPBE": 1.55, "range": "0.21 eV, 14% of their mean size (0.21 eV without RPBE)"}, "clean": {"rev-vdW-DF2": 1.18, "r²SCAN+rVV10": 1.28, "optB88-vdW": 1.18, "RPBE": 1.21}}, "reaction_energy_eV": {"covered": {"rev-vdW-DF2": 0.09, "r²SCAN+rVV10": -0.09, "optB88-vdW": 0.27, "RPBE": 0.26, "range": "0.36 eV, 203% of their mean size (0.36 eV without RPBE)", "signs": "differ"}, "clean": {"rev-vdW-DF2": 0.28, "r²SCAN+rVV10": 0.19, "optB88-vdW": 0.33, "RPBE": 0.28}}, "rise_of_the_top_from_the_clean_face_eV": {"rev-vdW-DF2": 0.61, "r²SCAN+rVV10": 0.69, "optB88-vdW": 0.52, "RPBE": 0.76, "range": "0.24 eV, 37% of their mean size (0.17 eV without RPBE)", "signs": "agree"}, "rates": {"about": "By transition-state theory, at kT/h over the highest in free energy of the top and the two sides, with no tunnelling, diffusion or count of equivalent paths. Where two fragments meet, a constant is per site, and is to be multiplied by both coverages. The adsorbate's atoms vibrate harmonically on a rigid slab, with imaginary modes and those under 50 cm⁻¹ raised to that, which understates the entropy of what is loosely bound. They leave out the layer's own vibrations and the entropy of its arrangements.", "°C": [200, 300, 400], "forward": {"rev-vdW-DF2_zero_point_change_to_the_top_eV": -0.12, "rev-vdW-DF2_prefactor_over_the_top_at_300_°C_per_s": "7.9e+12", "log10_rate_constant_per_s": {"rev-vdW-DF2": [-2.5, 0.3, 2.2], "r²SCAN+rVV10": [-2.3, 0.5, 2.4], "optB88-vdW": [-3.8, -0.8, 1.3], "RPBE": [-5.3, -2.0, 0.3], "range": [3.0, 2.5, 2.1], "range_without_RPBE": [1.5, 1.3, 1.1]}}, "backward": {"rev-vdW-DF2_zero_point_change_to_the_top_eV": -0.02, "rev-vdW-DF2_prefactor_over_the_top_at_300_°C_per_s": "9.0e+12", "log10_rate_constant_per_s": {"rev-vdW-DF2": [-2.4, 0.3, 2.2], "r²SCAN+rVV10": [-4.2, -1.1, 1.0], "optB88-vdW": [-1.9, 0.8, 2.6], "RPBE": [-3.4, -0.5, 1.6], "range": [2.3, 1.9, 1.6], "range_without_RPBE": [2.3, 1.9, 1.6]}}}, "in_rev-vdW-DF2": {"apart": {"CCHCHCCHC*": "C to 3 Rh (×2); C to 1 Rh (×2)", "CHC*": "C to 3 Rh (×2)", "CCHCHC*": "C to 3 Rh (×2); C to 1 Rh (×2)"}, "along_the_path": {"before": {"eV_against_the_top_on_the_structures_mesh": -1.58, "parting_C2–C4_Å": 1.43, "bonded": "C to 3 Rh (×3); C to 1 Rh (×3)"}, "top": {"eV_against_the_top_on_the_structures_mesh": 0.0, "parting_C2–C4_Å": 2.21, "bonded": "C to 3 Rh (×3); C to 1 Rh (×3)"}, "after": {"eV_against_the_top_on_the_structures_mesh": -0.44, "parting_C2–C4_Å": 3.06, "bonded": "C to 3 Rh (×3); C to 2 Rh; C to 1 Rh (×2)"}}, "at_the_top": {"bonds_to_the_slab_Å": {"C1–Rh(s)": [1.96, 2.04, 2.15], "C2–Rh(s)": [2.14], "C4–Rh(s)": [1.97, 2.0, 2.02], "C5–Rh(s)": [2.31], "C7–Rh(s)": [2.28], "C9–Rh(s)": [1.95, 2.0, 2.02]}, "own_bonds_Å": {"C1–C2": 1.32, "C2–H3": 1.08, "C4–C5": 1.43, "C5–H6": 1.09, "C5–C7": 1.46, "C7–H8": 1.09, "C7–C9": 1.43}, "bader_charge_e": -0.93, "bader_charges_e": {"C1": -0.27, "C2": -0.2, "H3": 0.12, "C4": -0.29, "C5": -0.04, "H6": 0.06, "C7": -0.05, "H8": 0.07, "C9": -0.33}, "work_function_eV": {"the_layer_alone": 4.59, "with_it": 4.25}, "wavenumbers_cm-1": "232i 192 240 258 314 329 345 359 411 450 484 503 513 578 727 743 806 821 977 1106 1159 1247 1333 1447 3052 3065 3200", "to_the_nearest_spectators_Å": ["C1–I(l) 3.52", "C2–I(l) 3.67", "C1–I(l) 4.43"], "structure_Å": "C1 0.00 0.00 1.37; C2 -0.90 -0.55 2.17; H3 -1.10 -0.96 3.15; C4 -2.86 -0.11 1.27; C5 -3.98 -0.11 2.17; H6 -4.15 -0.86 2.94; C7 -4.70 1.16 2.14; H8 -5.46 1.40 2.89; C9 -4.13 2.12 1.24; Rh(s) -1.46 -1.01 0.16; Rh(s) 1.26 -0.97 0.09; Rh(s) -0.05 1.40 0.00; Rh(s) -4.20 -1.01 0.04; Rh(s) -2.73 1.39 0.01; Rh(s) -5.53 1.32 0.02; Rh(s) -4.13 3.69 0.09; I(l) 2.84 -1.88 2.25; I(l) -1.38 -4.19 2.18; I(l) -0.06 4.35 2.20"}}, "run_times": ["a search for a fragment's layers with the learned potential PET-MAD (74 atoms): 710 s on 16 vCPUs (AMD EPYC).", "anneals by molecular dynamics, and relaxations with a learned potential, and not DFT (67 atoms): 91 s on one shared H100.", "relaxations with a learned potential, and not DFT (67 atoms): 1 s on one shared H100.", "rev-vdW-DF2 relaxation of a slab in our DFT code, 5 runs (67 atoms): 32 to 67 s each on 16 vCPUs (AMD EPYC, Intel Xeon).", "rev-vdW-DF2 single point on a slab in our DFT code, with a search for lower electronic states, 4 runs (67 to 76 atoms): 77 to 471 s each on 16 vCPUs (AMD EPYC, Intel Xeon).", "a search for a fragment's poses with the learned potential PET-MAD (73 atoms): 544 s on 16 vCPUs (AMD EPYC).", "a search for a step's saddles with the learned potential PET-MAD, 2 runs (73 to 76 atoms): 786 to 912 s each on 16 vCPUs (AMD EPYC).", "a search for a fragment's poses among spectators with the learned potential PET-MAD (76 atoms): 318 s on 16 vCPUs (AMD EPYC).", "rev-vdW-DF2 search for a saddle and its ends in our DFT code, with the learned potential PET-MAD choosing the steps (76 atoms): 2,044 s on 16 vCPUs (Intel Xeon).", "r²SCAN+rVV10 single point on a slab in our DFT code, with a search for lower electronic states, 2 runs (67 to 76 atoms): 285 to 422 s each on 16 vCPUs (Intel Xeon).", "optB88-vdW single point on a slab in our DFT code, with a search for lower electronic states, 2 runs (67 to 76 atoms): 42 to 51 s each on 16 vCPUs (AMD EPYC).", "RPBE single point on a slab in our DFT code, with a search for lower electronic states, 2 runs (67 to 76 atoms): 52 to 54 s each on 16 vCPUs (AMD EPYC).", "rev-vdW-DF2 force constants of an adsorbate by finite differences in our DFT code, 2 runs (76 atoms): 870 to 1,555 s each on 16 vCPUs (Intel Xeon)."]}